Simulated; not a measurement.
{"material": "amorphous SiO₂/largely crystalline HfO₂ with an oxide layer of 75% Lu and 25% Ho", "family": "dipole layers between amorphous silica and largely crystalline hafnia", "design": {"dopant": "Ho", "codopant": "Lu", "share": 75}, "added_cations_1e14_per_cm2": {"Ho": 1.81, "Lu": 5.44}, "method": "Learned potentials made this structure. NEP89 quenched the two films, and PET-MAD relaxed them, and then, with every mass set to 25 u, melted the middle of the stack at 5000 K, held it at 3200 K for 4.5 ps, cooled it to 1400 K in 9 ps and then to 100 K, and relaxed it. r²SCAN in our DFT code at 500 eV (PAW, Γ point, dipole correction) then relaxed it for up to 12 steps, towards 0.12 eV/Å. Atoms tagged 0 stayed where the potentials put them, and those tagged 2 moved as one body. The undoped stacks' and crystalline oxides' values were calculated beforehand in our DFT code, with the same PAW files. A threshold shift is the vacuum step of a blank, which is the same stack with a layer of HfO₂, less this stack's. The learned potential is poor for open 4f shells, so it melted Y in place of Ho, and only the DFT relaxation tells the two apart. There Ho is trivalent, with its 4f electrons held in the core, so their levels are left out of the gap.", "check_against_measurements": "This method missed its check: for six elements, differences between mean shifts were 0.32 V off, where 0.25 was allowed and predicting no change gives 0.44. That supports a large change's direction, and not its size. The other quantities are unchecked. No measured shift was compared for Ho. No measured shift was compared for Lu.", "limits": "There is no silicon channel, gate metal or fixed charge, and the layer was put at the interface by hand. The potentials have no explicit long-range electrostatics. PET-MAD's energies favour large dipoles more than r²SCAN's do, so it probably exaggerates differences between layers. The slab's free faces can set its gap. The melt's height is fixed by an assumed volume for each oxide, which the added thickness mostly repeats.", "note": "This is one small glass. Its step scatters from glass to glass by 0.6 to 1.2 V, depending on the layer, so only the mean of many is a prediction. A state's shares are as our DFT code divides it among the atoms, and another division would give other shares.", "caution": "Some of these results are doubtful; see the notes after them.", "zero_of_the_shifts": "The blank only adds HfO₂ to HfO₂, which should shift nothing, yet its vacuum step lies 0.26 ± 0.05 V from that of the stack with no layer, for an unknown cause. So the zero of these shifts is unsure by about that much, and those from the blank were mostly more negative than the measured ones. This layer's mean shift is negative from the blank and positive from the stack with no layer, so the calculation doesn't show which way it moves a threshold.", "threshold_shift_of_all_cells_V": {"mean": -0.136, "standard_error": 0.077, "cells": 128, "mean_from_the_stack_with_no_layer": 0.129}, "r2SCAN": {"vacuum_step_hafnia_less_silica_eV": -1.688, "slab_gap_eV": 3.913, "highest_filled_state_shares": {"Si": 0.03, "O": 0.94, "Hf": 0.0, "Lu": 0.03, "Ho": 0.01}, "lowest_empty_state_shares": {"Si": 0.0, "O": 0.4, "Hf": 0.59, "Lu": 0.01, "Ho": 0.0}, "threshold_shift_V": -0.454, "largest_force_left_eV_per_angstrom": 0.662, "dopants": {"Ho": {"effective_coordination_number": 5.6, "oxygen_bond_angstrom": 2.224, "share_of_its_oxygens_on_Si": 0.5, "share_of_its_oxygens_on_Hf": 0.67}, "Lu": {"effective_coordination_number": 5.08, "oxygen_bond_angstrom": 2.197, "share_of_its_oxygens_on_Si": 0.72, "share_of_its_oxygens_on_Hf": 0.48}}, "Si_O_Si_bridges": 38, "oxygens_on_one_Si": 21, "O_O_bonds": 0}, "structure_from_the_learned_potentials": {"cell_angstrom": [10.5, 10.5, 29.0], "elements": "Si Si O O O Si O Si Si O O Si O O Si O O O O O O Si O O Si Si Si Si O O O Si O O O O Si O Si O O O O O Si O O O Si O O Si O Si O O Si O O O Si O Si O O O O O Si O Si O Hf O Hf O O O O O O O O O Hf Hf Hf Hf O O O O O O O Hf Hf Hf O O O O O Hf Hf O O O O Hf O Hf O O O Hf O Hf Hf O Hf O O Hf O O O O Hf Hf Hf O Hf O O O O O Hf O Hf O O O Lu O O O O O O O O Ho Lu O O O Lu Lu Ho Lu O Lu", "tags": "11010011101110000100101101000010011000100000001101111100010111110011101111111111112121212122211211222122222122221212212212121221212111212111122211111111111111111111", "positions_angstrom": [[4.062, 5.851, 16.648], [5.692, 7.525, 9.571], [6.332, 1.3, 5.255], [9.53, 5.403, 13.482], [5.314, 8.679, 8.462], [4.929, 1.329, 6.109], [2.006, 5.225, 9.798], [5.34, 3.299, 12.211], [5.745, 2.437, 15.104], [9.841, 3.925, 6.982], [4.08, 2.212, 12.3], [2.483, 2.628, 12.639], [1.072, 6.956, 14.527], [1.359, 10.039, 5.502], [8.41, 9.022, 7.449], [3.289, 8.158, 5.682], [5.456, 6.79, 6.478], [6.112, 2.959, 10.808], [3.045, 9.826, 7.695], [9.927, 9.384, 7.02], [4.337, 6.584, 10.059], [8.284, 3.799, 7.444], [1.98, 1.094, 12.957], [9.782, 10.469, 10.952], [10.483, 0.13, 6.147], [1.787, 8.392, 14.269], [7.74, 1.018, 6.029], [6.879, 6.454, 7.173], [4.402, 2.863, 6.189], [0.426, 1.409, 7.017], [8.053, 1.456, 9.721], [3.821, 6.833, 6.461], [3.861, 0.31, 5.418], [0.799, 9.923, 18.025], [0.54, 9.452, 14.0], [8.003, 7.577, 6.844], [0.567, 2.962, 7.408], [3.082, 6.84, 7.939], [7.662, 2.934, 10.271], [7.867, 2.301, 7.016], [8.279, 9.181, 9.041], [9.19, 0.723, 5.276], [6.716, 6.516, 8.792], [3.444, 5.372, 5.834], [4.472, 10.071, 8.468], [1.948, 3.514, 6.834], [8.088, 8.856, 13.161], [4.099, 10.383, 9.99], [2.856, 9.693, 6.064], [1.967, 2.94, 11.132], [8.36, 3.433, 11.66], [3.322, 5.741, 9.069], [6.008, 7.921, 11.118], [6.65, 9.056, 12.4], [8.104, 3.951, 9.036], [0.556, 2.949, 9.026], [3.469, 4.04, 6.784], [10.328, 2.976, 13.271], [7.447, 10.14, 6.811], [2.89, 8.377, 13.037], [6.024, 7.463, 15.066], [6.116, 2.984, 13.621], [9.608, 4.157, 12.428], [4.198, 2.374, 15.552], [3.98, 4.497, 8.289], [5.157, 0.792, 7.642], [10.48, 4.649, 11.125], [4.785, 4.787, 12.223], [1.095, 3.927, 10.228], [7.414, 4.981, 6.748], [8.367, 10.4, 10.212], [7.142, 10.117, 11.209], [8.051, 5.972, 19.616], [7.789, 10.068, 17.71], [7.812, 0.751, 19.688], [9.898, 1.368, 17.308], [9.464, 10.076, 19.766], [8.016, 4.527, 18.151], [5.505, 8.755, 15.893], [9.606, 7.414, 20.127], [5.836, 7.538, 20.007], [6.065, 2.275, 20.077], [2.552, 9.278, 23.736], [1.338, 2.55, 18.754], [2.55, 2.594, 22.211], [2.526, 2.958, 17.106], [6.049, 7.843, 22.216], [7.956, 1.081, 16.384], [4.3, 6.439, 21.73], [6.15, 4.957, 19.876], [9.551, 9.274, 23.741], [7.799, 8.961, 21.924], [2.549, 1.218, 23.683], [0.794, 7.325, 18.123], [4.993, 4.982, 17.648], [4.302, 10.428, 23.308], [9.593, 8.551, 18.294], [9.74, 3.314, 18.204], [2.55, 6.468, 23.686], [0.8, 8.961, 21.921], [0.803, 6.44, 21.73], [5.361, 9.943, 12.941], [0.8, 3.711, 21.918], [6.05, 2.594, 22.211], [7.801, 10.427, 23.309], [2.548, 4.026, 23.737], [7.798, 6.441, 21.73], [2.676, 5.02, 19.52], [4.299, 1.19, 21.727], [7.8, 5.178, 23.31], [0.802, 1.189, 21.725], [9.55, 2.594, 22.21], [9.957, 4.898, 19.556], [6.051, 4.022, 23.74], [6.082, 10.228, 19.744], [4.3, 5.178, 23.312], [7.801, 1.19, 21.726], [0.435, 10.47, 16.027], [0.801, 5.177, 23.309], [9.551, 6.464, 23.684], [0.652, 0.828, 19.552], [4.3, 3.712, 21.923], [2.646, 7.601, 20.112], [9.55, 7.844, 22.215], [2.073, 1.224, 16.238], [4.303, 8.964, 21.92], [9.55, 1.214, 23.679], [0.47, 3.846, 16.658], [2.551, 7.844, 22.214], [4.43, 0.866, 19.551], [0.801, 10.428, 23.307], [2.555, 0.152, 19.839], [4.415, 6.071, 19.637], [2.769, 4.946, 16.325], [6.05, 9.272, 23.745], [4.195, 2.438, 18.291], [9.551, 4.024, 23.738], [9.539, 2.201, 20.055], [6.222, 3.525, 18.372], [7.749, 2.09, 18.199], [1.041, 6.134, 19.688], [6.051, 1.212, 23.678], [7.801, 3.712, 21.921], [6.047, 6.463, 23.686], [4.129, 0.041, 15.766], [9.779, 8.762, 16.263], [7.487, 7.009, 15.464], [7.924, 7.37, 18.228], [3.955, 7.125, 17.74], [6.757, 3.04, 16.225], [6.201, 0.838, 15.291], [4.254, 10.103, 17.855], [9.322, 0.758, 14.95], [6.093, 8.664, 18.096], [3.673, 10.478, 11.965], [5.937, 7.607, 13.445], [2.359, 3.831, 13.662], [4.794, 6.331, 15.282], [9.2, 7.615, 14.427], [2.534, 8.751, 18.305], [10.202, 0.733, 12.874], [4.387, 6.77, 12.375], [2.375, 9.101, 15.671], [0.875, 4.786, 14.747]]}, "structure_after_r2SCAN": {"cell_angstrom": [10.5, 10.5, 29.0], "elements": "Si Si O O O Si O Si Si O O Si O O Si O O O O O O Si O O Si Si Si Si O O O Si O O O O Si O Si O O O O O Si O O O Si O O Si O Si O O Si O O O Si O Si O O O O O Si O Si O Hf O Hf O O O O O O O O O Hf Hf Hf Hf O O O O O O O Hf Hf Hf O O O O O Hf Hf O O O O Hf O Hf O O O Hf O Hf Hf O Hf O O Hf O O O O Hf Hf Hf O Hf O O O O O Hf O Hf O O O Lu O O O O O O O O Ho Lu O O O Lu Lu Ho Lu O Lu", "tags": "11010011101110000100101101000010011000100000001101111100010111110011101111111111112121212122211211222122222122221212212212121221212111212111122211111111111111111111", "positions_angstrom": [[4.709, 5.185, 16.423], [5.716, 7.534, 9.546], [6.332, 1.3, 5.255], [9.927, 4.854, 13.663], [5.314, 8.679, 8.462], [4.929, 1.329, 6.109], [2.04, 5.191, 9.816], [5.567, 2.921, 12.188], [6.337, 1.885, 14.955], [9.841, 3.925, 6.982], [4.332, 1.809, 12.259], [2.713, 2.209, 12.394], [1.618, 6.432, 14.286], [1.359, 10.039, 5.502], [8.41, 9.022, 7.449], [3.289, 8.158, 5.682], [5.456, 6.79, 6.478], [6.26, 2.732, 10.734], [3.045, 9.826, 7.695], [9.927, 9.384, 7.02], [4.402, 6.529, 10.042], [8.284, 3.799, 7.444], [2.182, 0.664, 12.56], [9.974, 10.164, 10.794], [10.483, 0.13, 6.147], [2.268, 7.882, 14.047], [7.74, 1.018, 6.029], [6.879, 6.454, 7.173], [4.402, 2.863, 6.189], [0.426, 1.409, 7.017], [8.29, 1.397, 9.798], [3.821, 6.833, 6.461], [3.861, 0.31, 5.418], [1.489, 9.166, 17.793], [1.017, 8.918, 13.8], [8.003, 7.577, 6.844], [0.567, 2.962, 7.408], [3.082, 6.84, 7.939], [7.811, 2.879, 10.27], [7.867, 2.301, 7.016], [8.279, 9.181, 9.041], [9.19, 0.723, 5.276], [6.716, 6.516, 8.792], [3.444, 5.372, 5.834], [4.472, 10.071, 8.468], [1.948, 3.514, 6.834], [8.47, 8.581, 13.12], [4.187, 10.36, 9.996], [2.856, 9.693, 6.064], [2.332, 2.8, 10.932], [8.43, 3.518, 11.627], [3.327, 5.737, 9.066], [6.083, 7.924, 11.071], [6.962, 8.816, 12.467], [8.104, 3.951, 9.036], [0.556, 2.949, 9.026], [3.469, 4.04, 6.784], [10.297, 2.327, 12.974], [7.447, 10.14, 6.811], [3.295, 7.937, 12.776], [6.584, 6.875, 14.845], [6.5, 2.506, 13.472], [9.791, 3.743, 12.461], [4.813, 1.781, 15.464], [3.98, 4.497, 8.289], [5.157, 0.792, 7.642], [10.746, 4.362, 11.289], [4.957, 4.386, 12.298], [1.275, 3.788, 10.23], [7.414, 4.981, 6.748], [8.5, 10.314, 10.24], [7.361, 10.034, 11.371], [8.592, 5.316, 19.39], [8.348, 9.431, 17.477], [8.464, -0.02, 19.438], [10.576, 0.633, 17.253], [10.116, 9.296, 19.513], [8.638, 3.857, 18.003], [6.111, 8.141, 15.715], [10.278, 6.63, 19.894], [6.656, 6.657, 19.743], [6.764, 1.441, 19.859], [3.252, 8.408, 23.514], [2.035, 1.803, 18.626], [3.249, 1.724, 21.989], [3.179, 2.331, 16.975], [6.749, 6.973, 21.995], [8.553, 0.47, 16.212], [5.0, 5.569, 21.509], [6.717, 4.133, 19.695], [10.251, 8.404, 23.519], [8.499, 8.091, 21.702], [3.249, 0.348, 23.461], [1.476, 6.567, 17.887], [5.629, 4.259, 17.387], [5.002, 9.558, 23.086], [10.302, 7.795, 18.067], [10.35, 2.61, 18.113], [3.25, 5.598, 23.464], [1.5, 8.091, 21.699], [1.503, 5.57, 21.508], [5.624, 9.556, 13.174], [1.5, 2.841, 21.696], [6.75, 1.724, 21.989], [8.501, 9.557, 23.087], [3.248, 3.156, 23.516], [8.498, 5.571, 21.508], [3.334, 4.244, 19.14], [4.999, 0.32, 21.505], [8.5, 4.308, 23.088], [1.502, 0.319, 21.503], [10.25, 1.724, 21.989], [10.614, 4.131, 19.435], [6.751, 3.152, 23.518], [6.744, 9.404, 19.55], [5.0, 4.308, 23.09], [8.501, 0.32, 21.504], [1.071, 9.883, 15.873], [1.501, 4.307, 23.087], [10.25, 5.594, 23.462], [1.314, 0.073, 19.303], [5.0, 2.842, 21.701], [3.354, 6.775, 19.886], [10.25, 6.974, 21.993], [2.688, 0.624, 16.072], [5.003, 8.094, 21.698], [10.25, 0.344, 23.458], [1.095, 3.206, 16.633], [3.251, 6.974, 21.992], [5.105, 0.081, 19.324], [1.501, 9.558, 23.085], [3.231, -0.654, 19.61], [5.049, 5.296, 19.394], [3.368, 4.348, 16.116], [6.749, 8.402, 23.523], [4.857, 1.726, 18.156], [10.251, 3.154, 23.516], [10.202, 1.4, 19.877], [6.836, 2.792, 18.184], [8.42, 1.437, 18.018], [1.687, 5.342, 19.439], [6.751, 0.342, 23.456], [8.501, 2.842, 21.699], [6.747, 5.593, 23.464], [4.806, -0.6, 15.484], [10.378, 8.122, 16.056], [8.039, 6.415, 15.232], [8.607, 6.692, 17.962], [4.663, 6.443, 17.53], [7.399, 2.45, 16.048], [6.849, 0.297, 15.093], [4.93, 9.398, 17.629], [9.96, 0.219, 14.876], [6.77, 7.948, 17.86], [3.977, 10.05, 11.957], [6.437, 7.183, 13.248], [2.46, 3.202, 13.596], [5.385, 5.724, 15.048], [9.702, 7.147, 14.214], [3.232, 8.043, 18.12], [10.499, 0.193, 12.731], [4.765, 6.4, 12.263], [2.963, 8.541, 15.396], [1.346, 4.36, 14.821]]}, "notes_on_the_results": {"known_limit": "Where our DFT code holds a lanthanide's 4f shell in the core, it uses pslibrary's PAW files with an added f projector. That projector was set by agreement with VASP, so a repeat in VASP isn't wholly independent. "}, "run_times": ["melt and quench of 2 cells with the learned potential PET-MAD, 64 runs (164 atoms): 2,231 to 6,120 s each on 4 vCPUs (AMD EPYC, Intel Xeon).", "r²SCAN relaxation in our DFT code, 128 runs (164 atoms): 119 to 1,340 s each on 16 vCPUs (AMD EPYC, Intel Xeon).", "HSE06 single point in our DFT code, 4 runs (164 atoms): 562 to 1,025 s each on 16 vCPUs (AMD EPYC, Intel Xeon)."]}